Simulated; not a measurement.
{"formula": "Cd2OSe", "space_group": "Cmc2_1", "property": "plasma frequency and Fermi velocity", "method": {"name": "r²SCAN", "program": "The DFT code and BoltzTraP2 26.3.1", "known_error": "In our tests on 28 metals, its plasma frequencies missed the measured ones by 13% in the median and were mostly too high, most of all in the magnets Fe and FeSn, at 1.7 and 2.6 times the measured."}, "caution": "Some of these results are doubtful; see the notes after them.", "values": {"plasma_frequency_eV": null, "rms_fermi_velocity_1e5_m_per_s": null, "resistivity_times_mean_free_path_1e-16_ohm_m2": null}, "structure": {"cell": {"a": 3.766, "b": 13.794, "c": 6.265}, "sites": [["Cd", "4a", 0, 0.0579, 0], ["Cd", "4a", 0, 0.3334, 0.0806], ["O", "4a", 0, 0.081, 0.6556], ["Se", "4a", 0, 0.3227, 0.651]], "relaxed_in": "r²SCAN", "starting_structure": "a calculated one from the Open Quantum Materials Database"}, "ground_state": {"method": "r²SCAN", "program": "dft", "energy_above_hull_meV_per_atom": 109, "magnetic_order": "none"}, "notes_on_the_results": {"notes": ["BoltzTraP2 interpolated the bands from 11362 irreducible k-points. The sums over the Fermi surface are at 300 K, without spin–orbit coupling. The plasma frequency is Drude's, unscreened. All electrons are taken to have one mean free path λ, which isn't calculated. Correlations that make electrons heavier are left out. The figures below failed a check, so they are only a guide, and aren't given as values.", "The plasma frequency is 0.40 eV along a, 0.25 along c and 0.23 along b, with a root mean square of 0.30. The root-mean-square velocity is 3.65 × 10⁵ m/s. On their own k-mesh, these sums have 0.005 states per eV and atom at the Fermi level.", "The resistivity times λ is 1300 × 10⁻¹⁶ Ω m² along a, 4900 along c and 5600 along b, with a harmonic mean of 2600. A product of over 999 isn't given as a value, since it is only rough, and the k-mesh's noise can make it far too low.", "With under 0.02 states per eV and atom at the Fermi level the sums are unsure, since the k-meshes may miss or misjudge such small pockets of carriers.", "The remaining notes are on the crystal's structure and ground state.", "Another structure of this formula, one from Alexandria in space group I-42d, lies 25 meV per atom below the crystal.", "The ground state's bands, in r²SCAN, touch or overlap only slightly, and that functional can close a real gap."]}, "run_times": {"this_property": ["r²SCAN single point with band energies (8 atoms, 360 k-points, bands at 99 k-points): 43 s on 4 vCPUs (AMD EPYC).", "r²SCAN single point with band energies, 15 runs (8 atoms, 360 k-points): from 17 s (bands at 235 k-points) to 67 s (bands at 2,273 k-points) on 16 vCPUs (AMD EPYC), summing to 10 min.", "BoltzTraP2, band interpolation and Boltzmann transport, 4 runs (8 atoms, 3 bands): from 3 s (99 irreducible k-points) to 17 s (1,567 irreducible k-points) on 4 vCPUs, summing to 27 s.", "BoltzTraP2, band interpolation and Boltzmann transport, 2 runs (8 atoms, 3 bands): 68 s (4,212 irreducible k-points) and 9.8 min (11,362 irreducible k-points) on 32 vCPUs.", "Together these used 8.7 vCPU-hours."]}}